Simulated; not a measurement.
{"material": "WB on 3C-SiC(001)", "family": "contacts to silicon carbide", "design": {"semiconductor": "3C-SiC", "face": "(001)", "contact": "WB"}, "name": "WB on 3C-SiC(001)", "semiconductor": "3C-SiC", "semiconductor_face": "(001)", "contact": "WB", "contact_structure": "relaxed from COD 9008954", "contact_space_group": "I4_1/amd", "spin": "none, so any magnetic order is left out", "terminating_element": null, "segregated_element": null, "method": "Periodic cells of alternating semiconductor and contact, each with two interfaces and its own orientation of the contact, which takes the strain. The learned potential PET-MAD chose each cell's endings and arrangement. Our DFT code then relaxed all but the semiconductor's middle in r²SCAN (PAW, 480 eV). A barrier joins r²SCAN's Fermi level to the bulk's HSE06 band edges through the electrostatic potential in that middle, with spin–orbit coupling in the valence edge. It and the interface energy are means of the cell's two interfaces. The interface energy is against the bulk semiconductor and the strained contact, whose strain energy is the learned potential's, at the chemical potentials given, which are in the middle of any range that is left free, and against the pure element for any added atoms. That with no reservoir has each cell at the potentials that favour it least, of those that the two crystals allow. A relaxation has settled once its forces are under 0.12 eV/Å and the next step promises under 0.03 eV, or once they are under 0.35 eV/Å and two steps have gained under 0.03 eV.", "check_against_measurements": {"summary": "This method failed its comparison with measurements on such contacts. Against 8 published barriers of cleanly laid or reacted contacts on bare 6H-SiC, it was 0.39 eV off (root mean square), and 0.18 eV too high on average. Seven more, on oxygen-covered 3C-SiC, were 0.71 eV too low. Over all 15, the difference between two contacts was 0.51 eV off, which is worse than the 0.41 eV of predicting none, and had the right sign in only 12 of 23 pairs that differ by 0.2 eV or more. Most compounds, and interface energies, are unchecked. The calculated gaps are 0.11 to 0.14 eV under the measured ones in Hara's thesis (Kyoto University). So these values are this method's, and aren't known to be a real contact's.", "properties": {}}, "notes": ["with one cell, the barrier is that of the arrangement found, and another search could give a different one", "every interface is clean and at 0 K; the search lets the outer 3 to 4 Å of each crystal mix, which for a reactive metal can take up most or all of the contact, as that may be only 11 Å thick", "the search is short and can miss the lowest arrangement, and the barriers have no image lowering or band bending", "the k-mesh is shifted to leave out the zone's centre, so states at a band's very edge aren't sampled; a negative barrier means that the Fermi level lies in the band, and its size is rough", "VASP supplied the band edges' small steps from the k-mesh to the true extrema, and the spin–orbit shift"], "electron_barrier_eV": 0.9, "hole_barrier_eV": 1.32, "hse06_band_gap_eV": 2.22, "interface_energy_J_per_m2": 1.26, "interface_energy_with_no_reservoir_J_per_m2": 1.56, "values_are": "means over the cells", "cells_without_a_result": 0, "barrier_standard_error_eV": 0.27, "barrier_standard_error_is": "from the 0.27 eV by which such a contact's cells usually scatter", "chemical_potentials_against_the_elements_eV": {"Si": -0.36, "C": -0.36, "W": -0.38, "B": -0.38}, "cells": [{"contact_face": "(001)", "contact_strains_percent": [-1.6, -1.6], "area_angstrom2": 37.9, "formula": "C36B32Si40W32", "electron_barrier_eV": 0.9, "hole_barrier_eV": 1.32, "interface_energy_J_per_m2": 1.26, "k_mesh": [4, 4, 1], "largest_force_eV_per_angstrom": 0.038, "relaxation_settled": true, "thickest_mixed_layer_angstrom": 0.0, "contact_atoms": 64, "contact_atoms_over_3.6_angstrom_from_the_semiconductors": 48, "structure_from_the_learned_potential": {"lattice_angstrom": [[6.157, 0.0, 0.0], [0.0, 6.157, 0.0], [-1.534, -1.545, 39.155]], "species": ["W", "W", "W", "W", "B", "B", "B", "B", "B", "B", "B", "B", "W", "W", "W", "W", "Si", "Si", "Si", "Si", "C", "C", "C", "C", "Si", "Si", "Si", "Si", "C", "C", "C", "C", "Si", "Si", "Si", "Si", "C", "C", "C", "C", "Si", "Si", "Si", "Si", "C", "C", "C", "C", "Si", "Si", "Si", "Si", "C", "C", "C", "C", "Si", "Si", "Si", "Si", "C", "C", "C", "C", "Si", "Si", "Si", "Si", "C", "C", "C", "C", "Si", "Si", "Si", "Si", "C", "C", "C", "C", "Si", "Si", "Si", "Si", "C", "C", "C", "C", "Si", "Si", "Si", "Si", "W", "W", "W", "W", "B", "B", "B", "B", "B", "B", "B", "B", "W", "W", "W", "W", "W", "W", "W", "W", "B", "B", "B", "B", "B", "B", "B", "B", "W", "W", "W", "W", "W", "W", "W", "W", "B", "B", "B", "B", "B", "B", "B", "B", "W", "W", "W", "W"], "cartesian_positions_angstrom": [[3.077, 3.083, -14.926], [6.156, 6.161, -14.926], [3.077, 6.161, -14.926], [6.156, 3.083, -14.926], [1.537, 4.622, -14.192], [4.616, 4.622, -14.192], [1.537, 1.543, -14.192], [4.616, 1.543, -14.192], [4.617, 3.082, -13.152], [1.538, 3.082, -13.152], [1.538, 6.161, -13.152], [4.617, 6.161, -13.152], [6.157, 4.622, -12.46], [3.078, 4.622, -12.46], [3.078, 1.543, -12.46], [6.157, 1.543, -12.46], [1.54, 4.623, -10.359], [4.618, 4.623, -10.359], [1.54, 1.544, -10.359], [4.618, 1.544, -10.359], [4.617, 6.162, -9.258], [1.538, 6.162, -9.257], [1.538, 3.083, -9.258], [4.617, 3.083, -9.258], [-0.001, 0.004, -8.175], [-0.001, 3.083, -8.176], [3.078, 0.004, -8.175], [3.078, 3.083, -8.176], [6.156, 4.621, -7.08], [-0.001, 1.544, -7.08], [3.078, 4.622, -7.081], [3.077, 1.543, -7.08], [1.539, 4.62, -5.993], [4.617, 1.541, -5.992], [4.617, 4.62, -5.993], [1.538, 1.541, -5.992], [1.539, 0.001, -4.898], [1.539, 3.08, -4.898], [4.618, 0.001, -4.898], [4.618, 3.081, -4.898], [3.079, 3.079, -3.81], [3.079, 0.0, -3.81], [6.157, 3.079, -3.81], [6.157, 0.0, -3.81], [3.079, 4.618, -2.721], [3.079, 1.539, -2.721], [6.157, 4.618, -2.721], [6.157, 1.539, -2.721], [4.618, 1.539, -1.633], [4.618, 4.618, -1.633], [1.539, 1.539, -1.633], [1.539, 4.618, -1.633], [4.618, 3.079, -0.544], [4.618, 0.0, -0.544], [1.539, 3.079, -0.544], [1.539, 0.0, -0.544], [0.0, 0.0, 0.544], [0.0, 3.079, 0.544], [3.079, 0.0, 0.544], [3.079, 3.079, 0.544], [0.0, 1.539, 1.633], [0.0, 4.618, 1.633], [3.079, 1.539, 1.633], [3.079, 4.618, 1.633], [1.539, 4.618, 2.721], [1.539, 1.539, 2.721], [4.618, 4.618, 2.721], [4.618, 1.539, 2.721], [1.539, 0.0, 3.81], [1.539, 3.079, 3.81], [4.618, 0.0, 3.81], [4.618, 3.079, 3.81], [3.079, 3.076, 4.903], [3.079, -0.002, 4.903], [6.157, 3.076, 4.903], [6.157, -0.002, 4.904], [3.078, 1.537, 5.991], [3.078, 4.616, 5.991], [-0.001, 1.537, 5.992], [6.156, 4.615, 5.992], [1.539, 4.613, 7.086], [4.617, 1.534, 7.087], [1.539, 1.534, 7.087], [4.617, 4.612, 7.087], [1.539, 6.151, 8.169], [1.539, 3.073, 8.168], [4.618, 3.073, 8.168], [4.618, -0.006, 8.168], [6.158, 3.077, 9.268], [3.079, -0.002, 9.268], [3.079, 3.077, 9.267], [6.157, -0.002, 9.268], [6.158, 1.537, 11.369], [3.079, 1.537, 11.369], [6.158, 4.616, 11.369], [3.079, 4.616, 11.369], [1.54, 6.153, 12.058], [4.618, 3.074, 12.058], [1.54, 3.074, 12.058], [4.618, 6.153, 12.058], [6.158, 3.077, 13.1], [6.158, -0.001, 13.1], [3.079, 3.077, 13.1], [3.079, -0.001, 13.1], [4.619, 1.538, 13.837], [1.54, 1.538, 13.837], [1.54, 4.617, 13.837], [4.619, 4.617, 13.837], [6.159, 3.077, 15.649], [6.159, 6.156, 15.649], [3.081, 3.077, 15.649], [3.081, 6.156, 15.649], [4.62, 4.617, 16.369], [4.62, 1.538, 16.369], [1.541, 4.617, 16.369], [1.541, 1.538, 16.369], [4.62, 3.077, 17.405], [4.62, 6.155, 17.405], [1.542, 3.077, 17.405], [1.542, 6.155, 17.405], [6.16, 4.614, 18.125], [6.16, 1.536, 18.125], [3.081, 4.614, 18.125], [3.081, 1.536, 18.125], [4.619, 6.155, 19.939], [4.619, 3.076, 19.939], [1.54, 6.155, 19.939], [1.54, 3.076, 19.939], [3.08, 4.615, 20.658], [3.08, 1.537, 20.658], [6.158, 4.615, 20.658], [6.158, 1.537, 20.658], [4.62, 4.616, 21.694], [4.62, 1.538, 21.694], [1.542, 4.616, 21.694], [1.542, 1.538, 21.694], [3.081, 6.155, 22.416], [3.081, 3.076, 22.416], [6.159, 6.155, 22.416], [6.159, 3.076, 22.416]]}, "structure_relaxed_in_r2scan": {"lattice_angstrom": [[6.157, 0.0, 0.0], [0.0, 6.157, 0.0], [-1.538, -1.543, 39.154]], "species": ["W", "W", "W", "W", "B", "B", "B", "B", "B", "B", "B", "B", "W", "W", "W", "W", "Si", "Si", "Si", "Si", "C", "C", "C", "C", "Si", "Si", "Si", "Si", "C", "C", "C", "C", "Si", "Si", "Si", "Si", "C", "C", "C", "C", "Si", "Si", "Si", "Si", "C", "C", "C", "C", "Si", "Si", "Si", "Si", "C", "C", "C", "C", "Si", "Si", "Si", "Si", "C", "C", "C", "C", "Si", "Si", "Si", "Si", "C", "C", "C", "C", "Si", "Si", "Si", "Si", "C", "C", "C", "C", "Si", "Si", "Si", "Si", "C", "C", "C", "C", "Si", "Si", "Si", "Si", "W", "W", "W", "W", "B", "B", "B", "B", "B", "B", "B", "B", "W", "W", "W", "W", "W", "W", "W", "W", "B", "B", "B", "B", "B", "B", "B", "B", "W", "W", "W", "W", "W", "W", "W", "W", "B", "B", "B", "B", "B", "B", "B", "B", "W", "W", "W", "W"], "cartesian_positions_angstrom": [[3.078, 3.08, -14.946], [6.157, 6.159, -14.946], [3.078, 6.159, -14.946], [6.157, 3.08, -14.946], [1.539, 4.62, -14.194], [4.617, 4.62, -14.194], [1.539, 1.541, -14.194], [4.617, 1.541, -14.194], [4.617, 3.08, -13.124], [1.539, 3.08, -13.124], [1.539, 6.159, -13.124], [4.617, 6.159, -13.124], [6.157, 4.619, -12.5], [3.078, 4.619, -12.5], [3.078, 1.541, -12.5], [6.157, 1.541, -12.5], [1.539, 4.619, -10.367], [4.618, 4.619, -10.367], [1.539, 1.54, -10.367], [4.618, 1.54, -10.367], [4.618, 6.158, -9.27], [1.539, 6.158, -9.27], [1.539, 3.079, -9.271], [4.618, 3.079, -9.27], [0.0, 0.0, -8.177], [0.0, 3.08, -8.177], [3.078, 0.0, -8.177], [3.078, 3.079, -8.177], [6.157, 4.618, -7.084], [-0.0, 1.54, -7.086], [3.079, 4.618, -7.085], [3.079, 1.54, -7.085], [1.539, 4.618, -5.993], [4.618, 1.54, -5.994], [4.618, 4.618, -5.993], [1.539, 1.54, -5.994], [1.539, 0.001, -4.901], [1.539, 3.078, -4.901], [4.618, 0.001, -4.901], [4.618, 3.078, -4.901], [3.079, 3.079, -3.81], [3.079, 0.0, -3.81], [6.157, 3.079, -3.81], [6.157, 0.0, -3.81], [3.079, 4.618, -2.721], [3.079, 1.539, -2.721], [6.157, 4.618, -2.721], [6.157, 1.539, -2.721], [4.618, 1.539, -1.633], [4.618, 4.618, -1.633], [1.539, 1.539, -1.633], [1.539, 4.618, -1.633], [4.618, 3.079, -0.544], [4.618, 0.0, -0.544], [1.539, 3.079, -0.544], [1.539, 0.0, -0.544], [0.0, 0.0, 0.544], [0.0, 3.079, 0.544], [3.079, 0.0, 0.544], [3.079, 3.079, 0.544], [0.0, 1.539, 1.633], [0.0, 4.618, 1.633], [3.079, 1.539, 1.633], [3.079, 4.618, 1.633], [1.539, 4.618, 2.721], [1.539, 1.539, 2.721], [4.618, 4.618, 2.721], [4.618, 1.539, 2.721], [1.539, 0.0, 3.81], [1.539, 3.079, 3.81], [4.618, 0.0, 3.81], [4.618, 3.079, 3.81], [3.079, 3.078, 4.903], [3.079, -0.0, 4.903], [6.157, 3.078, 4.903], [6.157, -0.0, 4.903], [3.078, 1.539, 5.994], [3.078, 4.617, 5.994], [0.0, 1.539, 5.994], [6.157, 4.617, 5.995], [1.54, 4.618, 7.086], [4.618, 1.539, 7.086], [1.539, 1.539, 7.086], [4.618, 4.618, 7.086], [1.539, 6.157, 8.18], [1.539, 3.078, 8.179], [4.618, 3.078, 8.179], [4.618, -0.0, 8.18], [6.157, 3.078, 9.276], [3.079, -0.001, 9.276], [3.079, 3.078, 9.276], [6.157, -0.001, 9.276], [6.158, 1.538, 11.409], [3.079, 1.538, 11.409], [6.158, 4.616, 11.409], [3.079, 4.616, 11.409], [1.54, 6.156, 12.034], [4.618, 3.077, 12.034], [1.54, 3.077, 12.034], [4.618, 6.156, 12.034], [6.158, 3.077, 13.103], [6.158, -0.001, 13.103], [3.079, 3.077, 13.103], [3.079, -0.001, 13.103], [4.618, 1.538, 13.856], [1.54, 1.538, 13.856], [1.54, 4.616, 13.856], [4.618, 4.616, 13.856], [6.158, 3.077, 15.63], [6.158, 6.156, 15.63], [3.079, 3.077, 15.63], [3.079, 6.156, 15.63], [4.619, 4.616, 16.362], [4.619, 1.538, 16.362], [1.54, 4.616, 16.362], [1.54, 1.538, 16.362], [4.619, 3.077, 17.398], [4.619, 6.155, 17.398], [1.54, 3.077, 17.398], [1.54, 6.155, 17.398], [6.158, 4.616, 18.117], [6.158, 1.537, 18.117], [3.08, 4.616, 18.117], [3.08, 1.537, 18.117], [4.619, 6.155, 19.946], [4.619, 3.077, 19.946], [1.54, 6.155, 19.946], [1.54, 3.077, 19.946], [3.079, 4.616, 20.665], [3.079, 1.538, 20.665], [6.158, 4.616, 20.665], [6.158, 1.538, 20.665], [4.619, 4.616, 21.7], [4.619, 1.537, 21.7], [1.54, 4.616, 21.7], [1.54, 1.537, 21.7], [3.079, 6.155, 22.433], [3.079, 3.077, 22.433], [6.158, 6.155, 22.433], [6.158, 3.077, 22.433]]}}], "notes_on_the_results": {"notes": ["the search could add or remove atoms at the chemical potentials given, as if from a reservoir, and the interface energy includes what that gained; had the two crystals been their only source, with pure elements left over, the same cells would give 1.56 J/m², or less if those elements reacted in turn"]}, "run_times": ["structure search with the learned potential PET-MAD, 2 runs (140 to 155 atoms): 831 to 1,056 s each on 16 vCPUs (AMD EPYC).", "r²SCAN relaxation in our DFT code (140 atoms): 96 s on 16 vCPUs (Intel Xeon).", "r²SCAN single point in our DFT code (140 atoms): 325 s on 16 vCPUs (Intel Xeon)."]}